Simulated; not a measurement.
{"material": "P6/mmm BaAg₅(0001) on P6₃/mmc Zr(0001)", "family": "joints between two conductors", "design": {"substrate": "Zr", "film": "BaAg5", "fit": 1}, "method": "One abrupt interface between two stoichiometric slabs in vacuum, at 0 K, with the film strained to the substrate. Indices are on the axes of each space group's standard setting. Each crystal was relaxed beforehand in r²SCAN+rVV10 in VASP. The learned potential PET-MAD ranked its faces and endings, and with D3 chose the arrangement, and but for magnetic metals and some other magnets set the film's thinning and inner displacements and each slab's far face, which DFT holds as they are. r²SCAN+rVV10 in our DFT code (PAW, 480 eV, dipole correction) relaxed up to 6 Å on each side of the interface, and the same atoms of each slab alone, for up to three pairs of endings. The values are those of the pair with the highest work of separation less the cost of its two cuts, which is the potential's less what the bare slabs gain in DFT.", "check_against_measurements": {"summary": "The works were compared with published values for 30 pairs. The 6 pairs of solid elements, whose values rest on estimated surface energies, were 0.27 J/m² off (root mean square), but the 24 of a metal on a carbide, nitride or boride, mostly measured as liquid drops and then raised by 28% (the median by which the solid metals' calculated surface energies exceed their liquids' measured surface tensions), were 1.3 J/m² too high on average, and their differences hardly beat predicting none (1.15 against 1.26 J/m²). The work functions of 41 faces, nearly all of elements, were 0.31 eV off, and 0.11 eV too low on average. Works between other compounds, and the distance, are unchecked. About a fifth of the library was added after this comparison: most of its magnets, ordered alloys and semimetals, every crystal of over 24 atoms, and those with Pr, Nd or a noble gas.", "properties": {"work of separation": {"bar": "missed, with an error in a change of 1.18 J/m², against a bar of 0.45 and 1.44 for predicting no change", "least_change_taken_as_resolved": "1.45 J/m²"}, "contact potential": {"bar": "missed, with an error in a change of 0.41 eV, against a bar of 0.30 and 0.82 for predicting no change", "least_change_taken_as_resolved": "0.45 eV"}}}, "warnings": ["Nothing tests how far the two crystals would react in time, or whether this interface could be grown. Other faces, endings or oxygen contents can give very different values."], "substrate": {"formula": "Zr", "space_group": "P6_3/mmc", "lattice_lengths_A": [3.236, 3.236, 5.14], "face": "(0001)", "cells_in_the_ending": 1, "outer_planes_before_relaxing": "Zr, Zr at 2.6 Å", "bare_work_function_eV": 4.38}, "film": {"formula": "BaAg5", "space_group": "P6/mmm", "lattice_lengths_A": [5.825, 5.825, 4.541], "face": "(0001)", "cells_in_the_ending": 1, "outer_planes_before_relaxing": "Ag₃, BaAg₂ at 2.3 Å", "on_the_relaxed_bare_face": "each element's outermost atom lies at a depth of 0.0 Å for Ag and 2.0 Å for Ba", "note": "The lattice lengths are the unstrained crystal's, and the bare levels the strained film's.", "bare_work_function_eV": 4.14}, "fit": "4 cells of BaAg₅(0001) on 13 of Zr(0001), with [2-1-10] along [7-5-20], in 117.9 Å² and 137 atoms; the film is strained by +0.2% and +0.2% in the plane and +0.0% along its normal", "values": {"work_of_separation_J_per_m2": 2.62, "shortest_distance_across_A": 2.77, "contact_potential_eV": -0.25}, "standard_errors": {}, "definitions": {"work_of_separation_J_per_m2": "The energy to part the interface into two relaxed slabs, with the film still strained.", "shortest_distance_across_A": "The shortest distance between an atom of the substrate and one of the film.", "contact_potential_eV": "The film's work function less the substrate's, on the bare faces that join."}, "search": ["the learned potential PET-MAD, with D3's dispersion, relaxed 32 placings of 2 pairs of endings, and has a work of separation of 2.80 J/m² for this one", "Zr ends, before relaxing and in one cell of its face, in Zr, Zr at 2.6 Å", "BaAg₅ ends, before relaxing and in one cell of its face, in Ag₃, BaAg₂ at 2.3 Å"], "other_endings": ["in the same DFT with BaAg₅ ending in BaAg₂, Ag₃ at 2.3 Å, which ranks 0.44 J/m² behind: contact potential −1.50 eV and work of separation 2.18 J/m², with a bare work function of 2.88 eV for BaAg₅ and Ag–Zr nearest across (its joined cell's furthest atom, of Ba, moved 0.56 Å)"], "bonding": "shortest distance across 2.77 Å (Ag–Zr, the film's atom first); contacts within 1.17 times their covalent radii and 0.7 Å of both atoms' shortest: Ag–Zr 25.4 per nm² at 2.77–3.18 Å, Ba–Zr 0.8 per nm² at 4.20 Å", "structure": {"cell_A": [[-3.236, 11.211, 0.0], [-8.091, -8.408, 0.0], [0.0, 0.0, 38.4]], "symbols": "Zr Zr Zr Zr Zr Zr Zr Zr Zr Zr Zr Zr Zr Zr Zr Zr Zr Zr Zr Zr Zr Zr Zr Zr Zr Zr Zr Zr Zr Zr Zr Zr Zr Zr Zr Zr Zr Zr Zr Zr Zr Zr Zr Zr Zr Zr Zr Zr Zr Zr Zr Zr Zr Zr Zr Zr Zr Zr Zr Zr Zr Zr Zr Zr Zr Ba Ag Ag Ag Ag Ag Ba Ag Ag Ag Ag Ag Ba Ag Ag Ag Ag Ag Ba Ag Ag Ag Ag Ag Ba Ag Ag Ag Ag Ag Ba Ag Ag Ag Ag Ag Ba Ag Ag Ag Ag Ag Ba Ag Ag Ag Ag Ag Ba Ag Ag Ag Ag Ag Ba Ag Ag Ag Ag Ag Ba Ag Ag Ag Ag Ag Ba Ag Ag Ag Ag Ag", "substrate_atoms": 65, "positions_from_the_learned_potential_A": [[-4.87, -4.67, 7.18], [-6.47, -3.74, 9.6], [-4.85, -4.67, 12.21], [-6.49, -3.74, 14.77], [-4.99, -4.72, 17.24], [-6.48, -1.87, 7.18], [-8.09, -0.94, 9.6], [-6.47, -1.87, 12.21], [-8.08, -0.96, 14.78], [-6.44, -1.89, 17.31], [-8.1, 0.93, 7.18], [-9.71, 1.87, 9.6], [-8.09, 0.93, 12.21], [-9.72, 1.79, 14.77], [-7.97, 0.83, 17.24], [-3.25, -1.87, 7.18], [-4.85, -0.94, 9.6], [-3.24, -1.87, 12.21], [-4.87, -0.9, 14.8], [-3.31, -1.86, 17.33], [-4.87, 0.93, 7.18], [-6.47, 1.87, 9.6], [-4.85, 0.93, 12.21], [-6.45, 1.94, 14.84], [-4.7, 1.03, 17.24], [-6.48, 3.74, 7.18], [-8.09, 4.67, 9.6], [-6.47, 3.74, 12.21], [-8.04, 4.62, 14.84], [-6.47, 3.74, 17.58], [-1.63, 0.93, 7.18], [-3.24, 1.87, 9.6], [-1.62, 0.93, 12.21], [-3.15, 1.89, 14.77], [-1.57, 1.0, 17.33], [-3.25, 3.74, 7.18], [-4.85, 4.67, 9.6], [-3.24, 3.74, 12.21], [-4.92, 4.66, 14.84], [-3.21, 3.88, 17.24], [-4.87, 6.54, 7.18], [-6.47, 7.47, 9.6], [-4.85, 6.54, 12.21], [-6.53, 7.53, 14.77], [-5.02, 6.63, 17.24], [-9.72, 3.74, 7.18], [-8.09, -6.54, 9.6], [-9.71, 3.74, 12.21], [-8.04, -6.55, 14.8], [-9.7, 3.55, 17.24], [-8.1, -4.67, 7.18], [-1.62, 4.67, 9.6], [-8.09, -4.67, 12.21], [-1.6, 4.69, 14.77], [-8.12, -4.69, 17.3], [-9.72, -1.87, 7.18], [-3.24, 7.47, 9.6], [-9.71, -1.87, 12.21], [-3.26, 7.44, 14.8], [-9.72, -1.84, 17.31], [-3.25, 9.34, 7.18], [-1.62, -0.94, 9.6], [-3.24, 9.34, 12.21], [-1.62, -0.94, 14.87], [-3.21, 9.27, 17.32], [-4.84, -1.87, 31.22], [-4.03, 1.39, 31.06], [-1.62, -0.94, 31.05], [-5.65, 0.93, 28.79], [-5.24, 8.63, 28.79], [-2.82, 0.23, 28.79], [-4.85, -1.88, 26.52], [-4.04, 1.39, 26.52], [-1.61, -0.95, 26.52], [-5.69, 0.91, 24.25], [-5.22, 8.63, 24.24], [-2.83, 0.19, 24.25], [-4.84, -1.88, 21.77], [-4.08, 1.31, 22.01], [-1.6, -0.93, 21.94], [-5.95, 0.82, 19.71], [-4.98, 8.54, 19.66], [-3.05, 0.04, 19.66], [-6.46, 3.73, 31.22], [-5.65, 7.0, 31.06], [-3.23, 4.67, 31.05], [-7.27, 6.53, 28.79], [-3.63, 3.02, 28.79], [-4.44, 5.83, 28.79], [-6.46, 3.72, 26.52], [-5.66, 6.99, 26.52], [-3.23, 4.66, 26.52], [-7.24, 6.55, 24.26], [-3.63, 2.98, 24.26], [-4.4, 5.81, 24.25], [-6.47, 3.72, 21.86], [-5.55, 6.99, 22.01], [-3.19, 4.55, 22.01], [-6.96, 6.47, 19.72], [-3.87, 2.78, 19.71], [-4.24, 5.61, 19.71], [-0.8, 2.33, 31.22], [-8.08, -2.81, 31.06], [-5.66, -5.14, 31.05], [-1.61, 5.13, 28.79], [-9.29, 4.42, 28.79], [-6.87, -3.98, 28.79], [-0.8, 2.32, 26.52], [-8.08, -2.82, 26.52], [-5.66, -5.15, 26.52], [-1.6, 5.11, 24.24], [-9.3, 4.46, 24.25], [-6.86, -3.96, 24.25], [-0.8, 2.33, 21.76], [-8.08, -2.81, 21.95], [-5.59, -5.05, 22.01], [-1.53, 4.81, 19.67], [-9.22, 4.73, 19.71], [-6.64, -3.74, 19.67], [-2.42, 7.93, 31.22], [-9.7, 2.8, 31.06], [-7.28, 0.46, 31.05], [-3.22, 10.74, 28.79], [-7.67, -1.18, 28.79], [-8.48, 1.63, 28.79], [-2.42, 7.93, 26.52], [-9.7, 2.79, 26.52], [-7.27, 0.45, 26.52], [-3.25, 10.76, 24.24], [-7.7, -1.19, 24.25], [-8.52, 1.65, 24.26], [-2.43, 7.93, 21.75], [-9.76, 2.88, 22.01], [-7.4, 0.46, 22.01], [-3.28, 11.03, 19.66], [-8.01, -1.1, 19.67], [-8.58, 1.95, 19.72]], "relaxed_positions_A": [[-4.87, -4.67, 7.18], [-6.47, -3.74, 9.6], [-4.85, -4.67, 12.21], [-6.52, -3.74, 14.76], [-5.03, -4.76, 17.23], [-6.48, -1.87, 7.18], [-8.09, -0.94, 9.6], [-6.47, -1.87, 12.21], [-8.09, -0.96, 14.77], [-6.46, -1.93, 17.28], [-8.1, 0.93, 7.18], [-9.71, 1.87, 9.6], [-8.09, 0.93, 12.21], [-9.75, 1.79, 14.77], [-7.93, 0.84, 17.23], [-3.25, -1.87, 7.18], [-4.85, -0.94, 9.6], [-3.24, -1.87, 12.21], [-4.89, -0.89, 14.81], [-3.31, -1.86, 17.3], [-4.87, 0.93, 7.18], [-6.47, 1.87, 9.6], [-4.85, 0.93, 12.21], [-6.45, 1.95, 14.84], [-4.71, 1.04, 17.22], [-6.48, 3.74, 7.18], [-8.09, 4.67, 9.6], [-6.47, 3.74, 12.21], [-8.05, 4.61, 14.84], [-6.48, 3.74, 17.56], [-1.63, 0.93, 7.18], [-3.24, 1.87, 9.6], [-1.62, 0.93, 12.21], [-3.16, 1.9, 14.77], [-1.59, 0.99, 17.3], [-3.25, 3.74, 7.18], [-4.85, 4.67, 9.6], [-3.24, 3.74, 12.21], [-4.95, 4.67, 14.84], [-3.24, 3.93, 17.23], [-4.87, 6.54, 7.18], [-6.47, 7.47, 9.6], [-4.85, 6.54, 12.21], [-6.55, 7.54, 14.77], [-5.03, 6.62, 17.23], [-9.72, 3.74, 7.18], [-8.09, -6.54, 9.6], [-9.71, 3.74, 12.21], [-8.06, -6.54, 14.81], [-9.7, 3.55, 17.23], [-8.1, -4.67, 7.18], [-1.62, 4.67, 9.6], [-8.09, -4.67, 12.21], [-1.62, 4.71, 14.77], [-8.16, -4.65, 17.28], [-9.72, -1.87, 7.18], [-3.24, 7.47, 9.6], [-9.71, -1.87, 12.21], [-3.28, 7.44, 14.81], [-9.7, -1.81, 17.28], [-3.25, 9.34, 7.18], [-1.62, -0.94, 9.6], [-3.24, 9.34, 12.21], [-1.64, -0.93, 14.85], [-3.23, 9.29, 17.3], [-4.85, -1.87, 31.21], [-4.04, 1.4, 31.05], [-1.62, -0.93, 31.04], [-5.66, 0.93, 28.78], [-5.25, 8.63, 28.77], [-2.83, 0.23, 28.77], [-4.85, -1.88, 26.51], [-4.04, 1.39, 26.51], [-1.62, -0.94, 26.51], [-5.69, 0.91, 24.24], [-5.24, 8.64, 24.25], [-2.84, 0.2, 24.24], [-4.85, -1.87, 21.68], [-4.07, 1.33, 22.01], [-1.62, -0.95, 21.95], [-5.95, 0.91, 19.7], [-5.02, 8.55, 19.66], [-3.02, 0.06, 19.65], [-6.47, 3.74, 31.21], [-5.66, 7.01, 31.05], [-3.24, 4.67, 31.04], [-7.28, 6.54, 28.78], [-3.63, 3.03, 28.77], [-4.44, 5.84, 28.77], [-6.47, 3.73, 26.51], [-5.66, 7.0, 26.51], [-3.23, 4.66, 26.51], [-7.25, 6.55, 24.24], [-3.64, 3.0, 24.25], [-4.42, 5.82, 24.24], [-6.47, 3.73, 21.76], [-5.58, 7.02, 22.01], [-3.2, 4.56, 22.01], [-6.99, 6.51, 19.7], [-3.79, 2.79, 19.7], [-4.28, 5.61, 19.7], [-0.81, 2.33, 31.21], [-8.09, -2.8, 31.05], [-5.67, -5.14, 31.04], [-1.61, 5.14, 28.78], [-9.3, 4.43, 28.77], [-6.87, -3.97, 28.77], [-0.81, 2.33, 26.51], [-8.09, -2.81, 26.51], [-5.66, -5.15, 26.51], [-1.6, 5.12, 24.23], [-9.3, 4.46, 24.25], [-6.87, -3.95, 24.23], [-0.8, 2.33, 21.69], [-8.08, -2.79, 21.95], [-5.62, -5.08, 22.02], [-1.56, 4.87, 19.66], [-9.18, 4.69, 19.71], [-6.68, -3.79, 19.66], [-2.42, 7.94, 31.21], [-9.7, 2.8, 31.05], [-7.28, 0.47, 31.04], [-3.23, 10.74, 28.78], [-7.68, -1.18, 28.77], [-8.49, 1.63, 28.77], [-2.43, 7.93, 26.51], [-9.71, 2.8, 26.51], [-7.28, 0.46, 26.51], [-3.25, 10.75, 24.23], [-7.7, -1.18, 24.25], [-8.52, 1.65, 24.24], [-2.43, 7.93, 21.69], [-9.75, 2.89, 22.01], [-7.37, 0.45, 22.01], [-3.29, 10.99, 19.66], [-7.95, -1.08, 19.65], [-8.63, 1.88, 19.7]], "largest_force_eV_per_A": 0.024}, "run_times": ["structure search with the learned potential PET-MAD and D3 (137 atoms): 150 s on 16 vCPUs (AMD EPYC).", "r²SCAN+rVV10 relaxation of a slab in our DFT code, 5 runs (65 to 137 atoms): 79 to 657 s each on 16 vCPUs (Intel Xeon).", "r²SCAN+rVV10 single point of a slab in our DFT code, 2 runs (137 atoms): 198 to 199 s each on 60 vCPUs (AMD EPYC).", "r²SCAN+rVV10 single point of a slab in our DFT code, 3 runs (65 to 72 atoms): 178 to 236 s each on 16 vCPUs (Intel Xeon)."]}